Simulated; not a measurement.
{"formula": "Ca2Pt8Si", "space_group": "Amm2", "property": "orbital make-up of the electronic states", "method": {"name": "r²SCAN, with Löwdin's projections of the states", "program": "our DFT code", "known_error": "In our tests on 61 crystals, our DFT code and VASP agreed within 0.05 eV on a centre and 1 point on a share nine times in ten, but another choice of orbitals often changes a share by 10 to 60% of itself, and typically moves a centre by 0.1 eV, or by 0.3 for an early metal's d and 0.7 for a metal's p."}, "notes": ["Our DFT code projects the states on free atoms' orbitals, made orthogonal by Löwdin's method, and our own script averages over energy, so counts and shares are approximate.", "A shell's centre is the mean energy of the middle 80% of its filled states, over all its element's atoms, and its marks are the means around their 10% and 90% points. Its count includes its share of the bonds, so a formally empty shell has one too.", "Energies are from the Fermi level, and states are counted down to −12 eV, or −17 for Si 3p. A shell may have gaps between its marks, so its centre is a mean and needn't be a level. Weight in a distant band can pull a mark far out, and the centre too.", "Densities of states are of both spins, and are converged to about 5%, except beside narrow peaks and in dips. Those at the Fermi level are averaged over about 0.1 eV, so beside a steep edge they take in its tail.", "The rest of the states lies in shells that aren't named, such as most elements' outer s, or in no orbital, as between the atoms. Most metals' empty p shells aren't projected on, so their neighbours' counts and shares take in part of that weight.", "The empty d shell of Ca is projected on for the shares, and not for the counts.", "The d shell of Ca is wide enough to take in part of the neighbours' states, so its weight at the Fermi level can be too high.", "These states are calculated without spin–orbit coupling, which would split Pt 5d."], "values": {"filled_shells": {"Pt 5d": {"electrons_per_atom": 9.1, "centre_eV": -3.19, "lower_mark_eV": -5.6, "upper_mark_eV": -1.0}, "Si 3p": {"electrons_per_atom": 2.8, "centre_eV": -4.3, "lower_mark_eV": -6.7, "upper_mark_eV": -0.9}}, "states_at_the_fermi_level_per_eV_per_atom": 0.43, "mean_states_per_eV_per_atom_in_ranges_from_the_fermi_level": {"−1.5 to 0 eV": 0.95, "−0.3 to 0 eV": 0.49, "0 to 0.3 eV": 0.41, "0 to 1.5 eV": 0.35}, "shares_at_the_fermi_level_percent": {"Pt 5d": 72, "Si 3p": 5, "Ca 3d": 4, "the rest": 19}, "states_at_the_fermi_level_per_eV_per_atom_of_its_element": {"Ca 3d": 0.095, "Pt 5d": 0.43, "Si 3p": 0.25}}, "structure": {"cell": {"a": 4.231, "b": 17.446, "c": 5.41}, "sites": [["Ca", "4d", 0, 0.1209, 0], ["Pt", "2a", 0, 0, 0.4911], ["Pt", "2b", 0.5, 0, 0.8518], ["Pt", "4d", 0, 0.2008, 0.503], ["Pt", "4e", 0.5, 0.1106, 0.4983], ["Pt", "4e", 0.5, 0.2495, 0.2523], ["Si", "2b", 0.5, 0, 0.2635]], "relaxed_in": "r²SCAN", "starting_structure": "a calculated one, made by putting other elements into a structure from the Materials Project or the Crystallography Open Database and relaxing it with the learned potential PET-OMat"}, "ground_state": {"method": "r²SCAN", "program": "our DFT code", "energy_above_hull_meV_per_atom": 32, "magnetic_order": "none"}, "repeats": [{"of": "the analysis of the shells", "report": ["Our own script projected VASP's r²SCAN states of our DFT code's structure on free atoms' orbitals, made orthogonal by Löwdin's method, so counts and shares are approximate.", "Filled states per atom, of the shells that this analysis covers, with their centre, and in brackets their mean energies around the 10% and the 90% mark: Pt 5d, 9.1 electrons at −3.18 eV (−5.56 to −1.03); Si 3p, 2.8 electrons at −4.29 eV (−6.65 to −0.90).", "Energies are from the Fermi level, and states are counted down to −12 eV, or −17 for Si 3p. A shell may have gaps between its marks, and a little weight in a distant band can pull either one far out."]}, {"of": "the analysis of the Fermi level", "report": ["Our own script projected VASP's r²SCAN states of our DFT code's structure on free atoms' orbitals, made orthogonal by Löwdin's method, so counts and shares are approximate.", "States at the Fermi level, per eV and per atom of each element: Ca 3d 0.097, Pt 5d 0.434 and Si 3p 0.260. So the states there are 4% Ca 3d, 72% Pt 5d, 5% Si 3p and 18% in other orbitals. The d shell of Ca is wide enough to take in part of its neighbours' states, so its share can be too high.", "All the states, of both spins, per eV and atom: 0.437 at the Fermi level. Below it they average 0.491 over 0.3 eV and 0.949 over 1.5 eV, and above it 0.413 and 0.353.", "Within 1.5 eV of the Fermi level, and averaged over about 0.1 eV, that density is highest (1.79) at −1.45 eV. It is lowest (0.29) at +0.90 eV."]}], "notes_on_the_results": {"notes": ["Within 1.5 eV of the Fermi level the density of states, per eV and atom and averaged over about 0.1 eV, is highest (1.79) at −1.45 eV. Within 1.5 eV of the Fermi level it is lowest (0.29) at +0.90 eV."]}, "run_times": {"this_property": ["Our DFT code, r²SCAN single point with density of states, 2 runs (11 atoms, 441 k-points, 2,704-point k-mesh for the density of states): 96 s to 1.7 min each on 16 vCPUs (AMD EPYC).", "Of these, the runs added for the analysis of the shells (methods run: r²SCAN) used 27 vCPU-minutes.", "Of these, the runs added for the analysis of the Fermi level (methods run: r²SCAN) used 26 vCPU-minutes.", "A calculation may also rest on runs that weren't added for it."]}}